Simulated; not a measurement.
{"material": "amorphous Sb₄₅Se₅₅", "nominal_atomic_percent": {"Sb": 45.0, "Se": 55.0}, "how_its_cells_were_made": "A learned potential (a NEP) cooled 6 melts of about 100 atoms (starting temperature 1200 K) at 0.7 to 2.1 K/ps, under 0.3 GPa, and another, PET-MAD, annealed them. VASP, in r²SCAN+rVV10 without spin, then relaxed each glass's atoms and volume at 0 K. The melts were cooled under a load, which was chosen to bring six trial glasses near their measured densities. So fast a quench leaves more disorder than a real glass has, and the composition may really crystallise or unmix.", "cell": "Number 5 of 6. One cell's values scatter about the glass's.", "atoms_in_the_cell": {"Sb": 44, "Se": 54}, "structure": {"method": "A learned potential's quench, last relaxed in r²SCAN+rVV10 by our DFT code.", "cubic_cell_side_angstrom": 14.364, "positions_angstrom": {"Sb": [[6.55, 13.56, 1.01], [8.47, 13.23, 10.64], [8.91, 1.79, 8.57], [6.28, 5.74, 8.61], [7.28, 2.9, 1.84], [12.1, 12.09, 6.96], [8.62, 4.88, 6.19], [11.59, 5.24, 12.0], [7.29, 10.04, 7.43], [4.68, 11.09, 13.04], [8.59, 6.59, 2.69], [4.73, 6.82, 3.84], [9.34, 13.25, 4.31], [7.33, 10.03, 2.25], [13.85, 6.57, 8.84], [0.47, 3.66, 13.82], [3.05, 7.78, 12.04], [11.77, 7.59, 5.26], [1.11, 14.06, 7.22], [12.36, 0.3, 10.39], [13.23, 13.32, 0.88], [2.16, 3.47, 5.36], [8.87, 5.79, 13.04], [5.11, 4.07, 0.33], [3.4, 1.76, 2.2], [10.77, 0.48, 0.49], [2.62, 8.6, 9.22], [13.5, 10.83, 12.05], [6.74, 3.89, 12.31], [3.05, 13.51, 10.61], [8.94, 6.33, 9.68], [2.06, 3.77, 10.19], [13.53, 11.44, 3.87], [4.63, 6.94, 0.87], [13.76, 2.09, 7.0], [5.7, 1.73, 6.68], [10.56, 9.95, 9.14], [3.55, 11.1, 4.41], [0.42, 6.37, 3.07], [13.45, 2.45, 3.13], [10.38, 8.82, 13.66], [4.19, 1.13, 12.45], [1.63, 9.69, 1.38], [5.52, 12.41, 7.46]], "Se": [[6.57, 8.64, 4.37], [2.38, 8.83, 3.97], [4.22, 10.15, 1.15], [10.19, 4.4, 8.48], [10.49, 11.04, 5.05], [1.62, 12.39, 3.24], [2.29, 1.01, 4.61], [4.36, 3.96, 6.63], [1.6, 1.8, 12.14], [7.13, 7.69, 0.7], [2.07, 6.15, 8.35], [13.86, 6.43, 6.19], [8.11, 10.22, 9.98], [7.04, 12.17, 4.33], [12.18, 6.93, 13.93], [10.98, 1.74, 2.73], [11.01, 12.41, 10.91], [2.86, 4.33, 3.01], [8.5, 13.44, 8.04], [5.65, 1.25, 3.27], [9.48, 4.72, 0.96], [0.07, 9.07, 9.33], [12.83, 8.11, 2.94], [3.89, 13.88, 0.1], [1.67, 9.96, 12.81], [0.82, 5.45, 11.77], [14.16, 12.93, 9.18], [9.49, 12.85, 1.66], [7.47, 1.17, 13.98], [5.45, 8.87, 12.0], [0.3, 1.23, 1.17], [6.35, 2.31, 9.16], [13.99, 3.31, 9.28], [5.12, 5.54, 11.0], [13.86, 10.27, 6.17], [13.02, 13.73, 5.1], [12.4, 3.0, 13.12], [8.17, 2.34, 5.68], [13.12, 4.71, 1.88], [3.14, 11.24, 6.97], [9.72, 7.78, 7.71], [9.59, 1.36, 11.11], [6.71, 4.95, 3.82], [14.22, 13.26, 12.86], [9.86, 9.29, 2.13], [1.42, 7.11, 0.78], [7.17, 11.7, 13.54], [12.33, 10.51, 14.36], [10.64, 5.14, 4.57], [5.5, 8.14, 7.94], [11.51, 8.55, 11.05], [5.24, 12.21, 10.04], [11.63, 0.84, 7.87], [3.04, 0.86, 8.68]]}}, "density": {"method": "The volume that VASP's r²SCAN+rVV10 gave after the learned potential's quench.", "known_error": "It was about 4% under the measured density in 32 chalcogenide glasses and films.", "g_per_cm3": 5.39}, "thermal_conductivity": {"method": "Calculated by the harmonic theory of Allen and Feldman, in r²SCAN+rVV10 without spin, by our plane-wave PAW DFT code. That relaxed the cell's atoms again at its volume, to 0.003 eV/Å, and found its force constants by perturbation theory, at 300 eV and Γ. They were interpolated to 4×4×4 wavevectors, with the long-ranged forces of the Born charges. A mode's diffusivity sums its couplings to the others by the heat flux, and we gave that sum's delta function a Gaussian's standard deviation of 0.33 meV, which is four spacings of the lower half of the modes. The modes have Bose–Einstein statistics, and the structure is frozen at every temperature. Anharmonicity, the long free paths of sound waves, any electrons' heat and a film's interfaces are left out.", "known_error": "It usually reads low, and it failed its check on changes. For about 35 chalcogenide glasses and films at room temperature, it gave a median of about 0.75 of the measured value, and 0.6 to 1.15 for eight in ten. Most bulk selenides read about 0.7, as did Ge₂Sb₂Te₅, the best-measured film, while one laboratory's films and two Te-rich glasses mostly read high. It followed the changes among bulk Ge–Ga–Se glasses, but among like tellurides it did worse than assuming none. Other temperatures are unchecked, and many such glasses soften or crystallise below 600 K.", "at_300_k_w_per_m_k": 0.186, "along_x_y_and_z_at_300_k_w_per_m_k": [0.186, 0.202, 0.17], "by_temperature_w_per_m_k": {"100 K": 0.166, "150 K": 0.178, "200 K": 0.182, "250 K": 0.185, "300 K": 0.186, "400 K": 0.187, "500 K": 0.188, "600 K": 0.188}}, "dielectric_response": {"method": "Perturbation theory in r²SCAN+rVV10 by our DFT code, on one shifted k-point, with the ions' part from the harmonic modes at Γ. One soft mode can dominate that part in a cell.", "known_error": "These weren't checked against measurements, and defect levels in a quenched cell's gap can inflate them. In 99 chalcogenide cells the electronic constant was a median 6% above that of a method in VASP, and the static one 9%. In this cell, the program warned that the k-points may be too few for this response.", "electronic_dielectric_constant": 13.3, "static_dielectric_constant": 33.1, "mean_born_charges_e": {"Sb": 2.91, "Se": -2.37}}, "notes_on_the_results": {"remarks": ["1 of the 6 melts showed Bragg peaks at first, and ended amorphous only when cooled again, faster."]}, "run_times": ["r²SCAN+rVV10 relaxation, perturbation theory with a field and Allen–Feldman sums in our DFT code (98 atoms): 1,105 s on 16 vCPUs (AMD EPYC)."]}